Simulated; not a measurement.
{"formula": "LiCaBiF6", "space_group": "P-31c", "property": "orbital make-up of the electronic states", "method": {"name": "r²SCAN, with Löwdin's projections of the states", "program": "our DFT code", "known_error": "In our tests on 61 crystals, our DFT code and VASP agreed within 0.05 eV on a centre and 1 point on a share nine times in ten, but another choice of orbitals often changes a share by 10 to 60% of itself, and typically moves a centre by 0.1 eV, or by 0.3 for an early metal's d and 0.7 for a metal's p."}, "notes": ["Our DFT code projects the states on free atoms' orbitals, made orthogonal by Löwdin's method, and our own script averages over energy, so counts and shares are approximate.", "A shell's centre is the mean energy of the middle 80% of its filled states, over all its element's atoms, and its marks are the means around their 10% and 90% points. Its count includes its share of the bonds, so a formally empty shell has one too.", "What a shell has below the lowest energy that is counted, as in the 2s bands of N, O and F, is left out, so its count can be short.", "Energies are from the valence-band top, and states are counted down to −12 eV, or −17 for Bi 6s. A shell may have gaps between its marks, so its centre is a mean and needn't be a level. Weight in a distant band can pull a mark far out, and the centre too.", "The shares of the highest filled and the lowest empty state are means over any states that are degenerate with them. Those within 0.3 eV can differ, since a flatter band nearby can outweigh that state.", "The rest of the states lies in shells that aren't named, such as most elements' outer s, or in no orbital, as between the atoms. Most metals' empty p shells aren't projected on, so their neighbours' counts and shares take in part of that weight.", "The empty d shell of Ca is projected on for the shares, and not for the counts.", "The d shell of Ca is wide enough to take in part of the neighbours' states, so its weight in the filled states can be too high.", "These states are calculated without spin–orbit coupling, which would split Bi 6p.", "The remaining notes are on the crystal's structure and ground state.", "Without spin–orbit coupling, the gap in r²SCAN of a compound of Pb, Bi or Po can be far wider than the real one, as it is in PbTe and Bi₂Te₃.", "With spin–orbit coupling a gap in r²SCAN is usually too narrow, so it needn't be nearer the real one than the gap without."], "values": {"filled_shells": {"Bi 6s": {"electrons_per_atom": 1.9, "centre_eV": -6.97, "lower_mark_eV": -8.7, "upper_mark_eV": -0.2}, "Bi 6p": {"electrons_per_atom": 0.9, "centre_eV": -3.88, "lower_mark_eV": -4.2, "upper_mark_eV": -3.2}, "F 2p": {"electrons_per_atom": 5.7, "centre_eV": -2.5, "lower_mark_eV": -3.8, "upper_mark_eV": -1.6}}, "shares_within_0.3_eV_of_the_valence_band_top_percent": {"F 2p": 72, "Bi 6s": 24, "Ca 3d": 1, "the rest": 2}, "shares_within_0.3_eV_of_the_conduction_band_bottom_percent": {"Bi 6p": 65, "F 2p": 13, "Ca 3d": 3, "the rest": 19}, "shares_of_the_highest_filled_state_percent": {"F 2p": 74, "Bi 6s": 24, "the rest": 1}, "shares_of_the_lowest_empty_state_percent": {"Bi 6p": 63, "F 2p": 13, "the rest": 24}}, "structure": {"cell": {"a": 5.468, "c": 9.953}, "sites": [["Li", "2c", "1/3", "2/3", 0.25], ["Ca", "2d", "2/3", "1/3", 0.25], ["Bi", "2b", 0, 0, 0], ["F", "12i", 0.0262, 0.3518, 0.1336]], "relaxed_in": "r²SCAN", "starting_structure": "a calculated one from the Alexandria database"}, "ground_state": {"method": "r²SCAN", "program": "our DFT code", "energy_above_hull_meV_per_atom": 79, "magnetic_order": "none"}, "run_times": {"this_property": ["Our DFT code, r²SCAN single point with density of states, 2 runs (18 atoms, 108 k-points, 864-point k-mesh for the density of states): 11 to 22 s each on 16 vCPUs (Intel Xeon).", "Of these, the runs added for the analysis of the shells (methods run: r²SCAN) used 2.9 vCPU-minutes.", "Of these, the runs added for the analysis of the band edges (methods run: r²SCAN) used 5.9 vCPU-minutes.", "A calculation may also rest on runs that weren't added for it."]}}